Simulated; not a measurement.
{"material": "amorphous SiO₂/largely crystalline HfO₂ with an oxide layer of 50% Cs and 50% Gd", "family": "dipole layers between amorphous silica and largely crystalline hafnia", "design": {"dopant": "Gd", "codopant": "Cs", "share": 50}, "added_cations_1e14_per_cm2": {"Cs": 3.63, "Gd": 3.63}, "method": "Learned potentials made this structure. NEP89 quenched the two films, and PET-MAD relaxed them, and then, with every mass set to 25 u, melted the middle of the stack at 5000 K, held it at 3200 K for 4.5 ps, cooled it to 1400 K in 9 ps and then to 100 K, and relaxed it. r²SCAN in VASP at 420 eV (PAW, Γ point, dipole correction) then relaxed it for up to 12 steps, towards 0.12 eV/Å. Atoms tagged 0 stayed where the potentials put them, and those tagged 2 moved as one body. A threshold shift is the vacuum step of a blank, which is the same stack with a layer of HfO₂, less this stack's. The learned potential is poor for open 4f shells, so it melted Y in place of Gd, and only the DFT relaxation tells the two apart. There Gd is trivalent, with its 4f electrons held in the core, so their levels are left out of the gap. Our DFT code has no PAW file of Eu, Gd or Yb with 4f in the core, so VASP calculated these cells. The undoped ones are our DFT code's.", "check_against_measurements": "This method missed its check: for six elements, differences between mean shifts were 0.32 V off, where 0.25 was allowed and predicting no change gives 0.44. That supports a large change's direction, and not its size. The other quantities are unchecked. No measured shift was compared for Cs. Measured with Gd alone, in other stacks: about −0.35 V from a cap of unknown dose, though +0.11 V without the gate's silicon overlayer (Caraveo-Frescas et al., Applied Physics Letters, 2012).", "limits": "There is no silicon channel, gate metal or fixed charge, and the layer was put at the interface by hand. The potentials have no explicit long-range electrostatics. PET-MAD's energies favour large dipoles more than r²SCAN's do, so it probably exaggerates differences between layers. The slab's free faces can set its gap. The melt's height is fixed by an assumed volume for each oxide, which the added thickness mostly repeats.", "note": "This is one small glass. Its step scatters from glass to glass by 0.6 to 1.2 V, depending on the layer, so only the mean of many is a prediction. A state's shares are of its weight inside VASP's PAW spheres, and another division would give other shares.", "zero_of_the_shifts": "The blank only adds HfO₂ to HfO₂, which should shift nothing, yet its vacuum step lies 0.26 ± 0.05 V from that of the stack with no layer, for an unknown cause. So the zero of these shifts is unsure by about that much, and those from the blank were mostly more negative than the measured ones.", "threshold_shift_of_all_cells_V": {"mean": -1.103, "standard_error": 0.09, "cells": 126, "mean_from_the_stack_with_no_layer": -0.842}, "r2SCAN": {"vacuum_step_hafnia_less_silica_eV": -1.483, "slab_gap_eV": 3.82, "highest_filled_state_shares": {"O": 0.96, "Si": 0.02, "Hf": 0.0, "Cs": 0.01, "Gd": 0.0}, "lowest_empty_state_shares": {"O": 0.14, "Si": 0.0, "Hf": 0.84, "Cs": 0.0, "Gd": 0.02}, "threshold_shift_V": 0.381, "largest_force_left_eV_per_angstrom": 0.387, "dopants": {"Cs": {"effective_coordination_number": 5.66, "oxygen_bond_angstrom": 3.069, "share_of_its_oxygens_on_Si": 0.86, "share_of_its_oxygens_on_Hf": 0.23}, "Gd": {"effective_coordination_number": 5.21, "oxygen_bond_angstrom": 2.283, "share_of_its_oxygens_on_Si": 0.16, "share_of_its_oxygens_on_Hf": 0.84}}, "Si_O_Si_bridges": 44, "oxygens_on_one_Si": 8, "O_O_bonds": 0}, "structure_from_the_learned_potentials": {"cell_angstrom": [10.5, 10.5, 30.0], "elements": "O Si O Si O O Si Si O Si O Si O O O O Si O O O O Si Si O O O Si O O O O O Si O O O O Si O O O O Si O O Si Si Si O O O Si O O Si O O O O O O Si Si O O O O O Si Si Si Si O O O O O Hf O Hf O Hf O O O O Hf O O O Hf O O O Hf Hf O O O O O Hf O O O Hf O O O O O Hf Hf Hf Hf Hf Hf O O Hf O O O O Hf Hf O Hf O O Hf O Hf O O O O Hf Hf Hf O O O O O Cs Gd Cs Cs Gd O O O O O Gd Gd O Cs O", "tags": "1100011110000011101010000110011010101000100101000000110010011111111111001212111211112212122112111112212212221221121221222122121222221111221212111111111111111111", "positions_angstrom": [[7.736, 9.593, 13.679], [6.267, 2.377, 11.11], [5.775, 4.204, 5.603], [0.482, 7.724, 6.247], [7.397, 4.171, 7.613], [3.016, 3.66, 9.962], [5.345, 10.43, 10.645], [8.943, 2.984, 13.48], [5.663, 3.649, 11.847], [7.151, 4.893, 6.166], [1.87, 5.605, 8.482], [2.647, 4.184, 8.492], [4.549, 8.046, 6.504], [10.038, 4.964, 7.478], [7.088, 2.684, 9.74], [9.944, 5.958, 12.572], [5.962, 6.877, 9.986], [0.224, 9.252, 5.702], [7.375, 7.774, 9.91], [6.677, 8.81, 7.617], [5.011, 1.502, 10.664], [1.114, 0.074, 6.155], [10.056, 5.0, 5.847], [2.691, 8.866, 8.408], [0.391, 0.531, 7.523], [1.489, 4.778, 11.611], [2.352, 3.368, 11.427], [0.072, 7.45, 7.822], [1.223, 1.496, 5.374], [10.226, 6.119, 10.0], [7.026, 1.449, 12.259], [8.544, 4.627, 5.342], [3.189, 8.532, 9.963], [0.797, 4.043, 5.366], [1.304, 2.11, 11.12], [3.434, 2.932, 5.658], [6.722, 10.223, 9.792], [5.918, 7.465, 7.136], [4.088, 4.281, 7.757], [10.306, 6.548, 5.364], [9.561, 1.837, 12.465], [8.363, 1.619, 7.708], [0.286, 5.98, 8.503], [5.915, 0.451, 14.651], [2.669, 10.062, 6.208], [10.253, 5.414, 14.119], [9.507, 0.617, 8.33], [7.537, 9.067, 8.963], [5.611, 6.534, 8.428], [2.092, 7.518, 6.195], [8.942, 9.605, 8.435], [4.738, 3.371, 6.56], [9.8, 3.74, 10.701], [9.752, 1.131, 9.867], [7.131, 2.637, 8.098], [1.788, 3.089, 7.62], [10.305, 3.791, 13.936], [5.706, 2.26, 7.331], [6.842, 6.506, 6.198], [0.996, 6.14, 14.829], [3.941, 9.955, 10.124], [10.203, 2.191, 11.002], [6.604, 4.83, 12.397], [6.478, 5.868, 11.132], [3.16, 3.038, 12.708], [4.526, 7.543, 10.379], [5.566, 9.876, 12.172], [2.06, 8.288, 11.014], [6.603, 0.16, 13.202], [10.461, 5.129, 11.261], [1.808, 2.898, 5.982], [3.081, 8.616, 6.842], [0.287, 5.413, 18.238], [1.979, 9.154, 24.654], [5.593, 2.747, 20.307], [5.479, 9.152, 24.65], [5.505, 5.745, 20.894], [9.228, 4.392, 19.205], [8.891, 5.628, 20.912], [3.73, 2.755, 24.216], [0.52, 3.294, 19.775], [3.824, 1.593, 20.405], [8.267, 7.971, 16.577], [5.21, 5.69, 16.914], [3.732, 4.224, 22.825], [7.231, 4.223, 22.834], [1.922, 4.614, 19.241], [1.988, 6.711, 24.598], [8.913, 3.217, 17.627], [0.229, 4.227, 22.837], [7.229, 2.75, 24.22], [1.928, 0.774, 20.805], [5.518, 0.238, 20.999], [8.979, 6.71, 24.605], [3.612, 6.891, 20.537], [0.005, 1.491, 20.504], [2.167, 5.44, 20.979], [9.048, 5.753, 15.158], [2.427, 8.359, 20.346], [1.983, 3.903, 24.646], [7.233, 1.498, 22.634], [6.972, 9.299, 15.593], [3.738, 6.753, 22.639], [0.222, 1.501, 22.639], [5.654, 9.399, 17.232], [5.482, 5.342, 23.122], [0.227, 9.473, 22.84], [7.232, 6.751, 22.643], [3.274, 3.12, 19.152], [3.728, 9.472, 22.833], [8.977, 3.902, 24.654], [7.716, 2.062, 16.68], [4.517, 7.568, 17.203], [3.731, 8.004, 24.226], [5.724, 9.743, 19.175], [0.229, 8.006, 24.233], [8.979, 5.343, 23.129], [10.492, 8.437, 18.125], [5.481, 1.459, 24.586], [7.23, 8.003, 24.23], [3.728, 1.498, 22.634], [6.085, 2.955, 17.174], [7.232, 9.47, 22.835], [5.481, 6.708, 24.599], [8.893, 9.565, 18.285], [0.228, 2.755, 24.224], [3.918, 0.219, 18.958], [5.48, 0.086, 23.116], [0.231, 6.753, 22.648], [8.977, 9.154, 24.658], [1.978, 0.09, 23.122], [5.477, 3.901, 24.646], [7.276, 6.672, 20.426], [3.432, 5.879, 18.73], [8.725, 2.863, 20.44], [8.907, 0.32, 21.048], [1.978, 1.463, 24.59], [8.978, 0.09, 23.123], [7.23, 1.627, 20.607], [1.982, 5.343, 23.124], [2.702, 8.223, 17.089], [8.976, 1.46, 24.597], [7.257, 0.617, 18.843], [7.417, 5.415, 18.823], [5.05, 7.833, 19.267], [3.886, 3.058, 15.31], [6.934, 5.998, 15.66], [3.408, 6.614, 13.147], [9.815, 8.835, 11.63], [10.423, 6.896, 16.637], [8.3, 0.076, 16.604], [7.608, 8.515, 19.554], [5.65, 7.764, 15.383], [8.162, 2.477, 14.783], [8.035, 4.071, 12.645], [1.858, 9.534, 18.745], [5.332, 4.343, 18.702], [6.117, 5.447, 13.769], [2.68, 0.162, 12.962], [10.412, 0.383, 18.829]]}, "structure_after_r2SCAN": {"cell_angstrom": [10.5, 10.5, 30.0], "elements": "O Si O Si O O Si Si O Si O Si O O O O Si O O O O Si Si O O O Si O O O O O Si O O O O Si O O O O Si O O Si Si Si O O O Si O O Si O O O O O O Si Si O O O O O Si Si Si Si O O O O O Hf O Hf O Hf O O O O Hf O O O Hf O O O Hf Hf O O O O O Hf O O O Hf O O O O O Hf Hf Hf Hf Hf Hf O O Hf O O O O Hf Hf O Hf O O Hf O Hf O O O O Hf Hf Hf O O O O O Cs Gd Cs Cs Gd O O O O O Gd Gd O Cs O", "tags": "1100011110000011101010000110011010101000100101000000110010011111111111001212111211112212122112111112212212221221121221222122121222221111221212111111111111111111", "positions_angstrom": [[7.663, 9.781, 13.652], [6.222, 2.472, 11.042], [5.775, 4.204, 5.603], [0.482, 7.724, 6.247], [7.397, 4.171, 7.613], [2.974, 3.643, 9.963], [5.264, 10.505, 10.591], [8.846, 3.137, 13.471], [5.618, 3.743, 11.777], [7.151, 4.893, 6.166], [1.87, 5.605, 8.482], [2.647, 4.184, 8.492], [4.549, 8.046, 6.504], [10.038, 4.964, 7.478], [7.115, 2.744, 9.72], [9.963, 6.025, 12.527], [5.952, 6.944, 9.978], [0.224, 9.252, 5.702], [7.412, 7.766, 9.894], [6.677, 8.81, 7.617], [4.997, 1.59, 10.533], [1.114, 0.074, 6.155], [10.056, 5.0, 5.847], [2.691, 8.866, 8.408], [0.391, 0.531, 7.523], [1.483, 4.74, 11.665], [2.344, 3.33, 11.434], [0.072, 7.45, 7.822], [1.223, 1.496, 5.374], [10.251, 6.143, 10.001], [7.007, 1.57, 12.172], [8.544, 4.627, 5.342], [3.152, 8.594, 9.971], [0.797, 4.043, 5.366], [1.27, 2.089, 11.175], [3.434, 2.932, 5.658], [6.636, 10.201, 9.745], [5.918, 7.465, 7.136], [4.088, 4.281, 7.757], [10.306, 6.548, 5.364], [9.518, 1.978, 12.502], [8.363, 1.619, 7.708], [0.286, 5.98, 8.503], [5.794, 0.68, 14.531], [2.669, 10.062, 6.208], [10.141, 5.6, 14.123], [9.507, 0.617, 8.33], [7.537, 9.067, 8.963], [5.611, 6.534, 8.428], [2.092, 7.518, 6.195], [8.942, 9.605, 8.435], [4.738, 3.371, 6.56], [9.822, 3.77, 10.661], [9.729, 1.143, 9.882], [7.131, 2.637, 8.098], [1.788, 3.089, 7.62], [10.145, 3.96, 14.07], [5.706, 2.26, 7.331], [6.842, 6.506, 6.198], [0.907, 6.301, 14.832], [3.802, 10.064, 10.188], [10.172, 2.22, 11.015], [6.528, 4.911, 12.406], [6.373, 5.996, 11.196], [3.196, 2.992, 12.689], [4.555, 7.698, 10.328], [5.509, 10.005, 12.129], [2.032, 8.238, 11.001], [6.532, 0.33, 13.128], [10.48, 5.15, 11.255], [1.808, 2.898, 5.982], [3.081, 8.616, 6.842], [-0.098, 5.916, 18.04], [1.59, 9.741, 24.369], [5.212, 3.255, 20.09], [5.09, 9.739, 24.365], [5.108, 6.288, 20.632], [8.837, 4.904, 18.95], [8.474, 6.157, 20.63], [3.341, 3.341, 23.931], [0.13, 3.853, 19.568], [3.464, 2.111, 20.147], [8.06, 8.289, 16.498], [4.69, 6.099, 16.66], [3.343, 4.811, 22.54], [6.843, 4.81, 22.549], [1.527, 5.153, 19.022], [1.599, 7.298, 24.314], [8.54, 3.666, 17.424], [-0.16, 4.814, 22.553], [6.84, 3.337, 23.936], [1.565, 1.323, 20.534], [5.153, 0.748, 20.722], [8.59, 7.297, 24.321], [3.234, 7.441, 20.264], [-0.36, 2.053, 20.248], [1.774, 6.026, 20.725], [8.884, 6.148, 15.0], [2.17, 8.984, 20.077], [1.594, 4.489, 24.361], [6.845, 2.084, 22.35], [6.816, 9.558, 15.513], [3.349, 7.339, 22.355], [-0.167, 2.088, 22.355], [5.324, 9.817, 16.98], [5.093, 5.928, 22.837], [-0.162, 10.059, 22.555], [6.844, 7.337, 22.358], [2.868, 3.652, 18.952], [3.339, 10.059, 22.548], [8.589, 4.488, 24.369], [7.354, 2.424, 16.566], [4.174, 7.999, 16.931], [3.342, 8.59, 23.942], [5.371, 10.236, 18.887], [-0.16, 8.592, 23.949], [8.591, 5.929, 22.845], [10.211, 8.959, 18.035], [5.092, 2.045, 24.301], [6.841, 8.589, 23.945], [3.34, 2.084, 22.349], [5.806, 3.532, 16.895], [6.843, 10.056, 22.551], [5.092, 7.295, 24.315], [8.64, 10.081, 18.242], [-0.161, 3.341, 23.939], [3.623, 0.801, 18.658], [5.092, 0.673, 22.832], [-0.157, 7.34, 22.363], [8.589, 9.74, 24.373], [1.589, 0.676, 22.838], [5.088, 4.487, 24.362], [6.869, 7.195, 20.138], [2.983, 6.447, 18.471], [8.337, 3.385, 20.183], [8.531, 0.842, 20.725], [1.589, 2.049, 24.306], [8.589, 0.676, 22.839], [6.846, 2.154, 20.339], [1.594, 5.93, 22.839], [2.373, 8.735, 16.746], [8.587, 2.046, 24.312], [6.832, 1.183, 18.553], [7.022, 5.939, 18.52], [4.715, 8.306, 18.994], [3.284, 3.576, 15.313], [6.723, 6.178, 15.727], [3.389, 6.691, 13.064], [9.821, 8.889, 11.649], [10.214, 7.42, 16.448], [8.051, 0.428, 16.532], [7.214, 9.059, 19.374], [5.502, 8.039, 15.264], [7.968, 2.643, 14.71], [7.999, 4.214, 12.572], [1.59, 10.138, 18.431], [4.893, 4.843, 18.474], [6.036, 5.469, 13.804], [2.736, 0.182, 13.167], [10.107, 0.974, 18.58]]}, "run_times": ["melt and quench of 2 cells with the learned potential PET-MAD, 64 runs (160 atoms): 2,176 to 5,678 s each on 4 vCPUs (AMD EPYC, Intel Xeon).", "r²SCAN relaxation in VASP, 126 runs (160 atoms): 1,190 to 7,216 s each on 16 vCPUs (AMD EPYC, Intel Xeon).", "HSE06 single point in VASP, 4 runs (160 atoms): 1,273 to 1,780 s each on 16 vCPUs (AMD EPYC, Intel Xeon)."]}